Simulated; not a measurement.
{"material": "amorphous SiO₂/largely crystalline HfO₂ with an oxide layer of 50% Mg and 50% Ti", "family": "dipole layers between amorphous silica and largely crystalline hafnia", "design": {"dopant": "Mg", "codopant": "Ti", "share": 50}, "added_cations_1e14_per_cm2": {"Mg": 3.63, "Ti": 3.63}, "method": "Learned potentials made this structure. NEP89 quenched the two films, and PET-MAD relaxed them, and then, with every mass set to 25 u, melted the middle of the stack at 5000 K, held it at 3200 K for 4.5 ps, cooled it to 1400 K in 9 ps and then to 100 K, and relaxed it. r²SCAN at 500 eV (PAW, Γ point, dipole correction) then relaxed it for up to 12 steps, towards 0.12 eV/Å. Atoms tagged 0 stayed where the potentials put them, and those tagged 2 moved as one body. The undoped stacks' and crystalline oxides' values were calculated beforehand in the DFT code, with the same PAW files. A threshold shift is the vacuum step of a blank, which is the same stack with a layer of HfO₂, less this stack's.", "check_against_measurements": "This method missed its check: for six elements, differences between mean shifts were 0.32 V off, where 0.25 was allowed and predicting no change gives 0.44. That supports a large change's direction, and not its size. The other quantities are unchecked. Measured with Ti alone, in other stacks: about +0.25 V for 1 nm of its oxide (Maeng et al., Applied Physics Letters 96, 082905, 2010).", "limits": "There is no silicon channel, gate metal or fixed charge, and the layer was put at the interface by hand. The potentials have no explicit long-range electrostatics. PET-MAD's energies favour large dipoles more than r²SCAN's do, so it probably exaggerates differences between layers. The slab's free faces can set its gap. The melt's height is fixed by an assumed volume for each oxide, which the added thickness mostly repeats.", "note": "This is one small glass. Its step scatters from glass to glass by 0.6 to 1.2 V, depending on the layer, so only the mean of many is a prediction. A state's shares are as the DFT code divides it among the atoms, and another division would give other shares.", "zero_of_the_shifts": "The blank only adds HfO₂ to HfO₂, which should shift nothing, yet its vacuum step lies 0.26 ± 0.05 V from that of the stack with no layer, for an unknown cause. So the zero of these shifts is unsure by about that much, and those from the blank were mostly more negative than the measured ones. This layer's mean shift is negative from the blank and positive from the stack with no layer, so the calculation doesn't show which way it moves a threshold.", "threshold_shift_of_all_cells_V": {"mean": -0.203, "standard_error": 0.084, "cells": 128, "mean_from_the_stack_with_no_layer": 0.062}, "r2SCAN": {"vacuum_step_hafnia_less_silica_eV": -1.459, "slab_gap_eV": 3.352, "highest_filled_state_shares": {"O": 0.95, "Si": 0.04, "Hf": 0.0, "Ti": 0.0, "Mg": 0.01}, "lowest_empty_state_shares": {"O": 0.19, "Si": 0.01, "Hf": 0.03, "Ti": 0.77, "Mg": 0.01}, "threshold_shift_V": 0.192, "largest_force_left_eV_per_angstrom": 0.079, "dopants": {"Mg": {"effective_coordination_number": 4.34, "oxygen_bond_angstrom": 2.079, "share_of_its_oxygens_on_Si": 0.5, "share_of_its_oxygens_on_Hf": 0.36}, "Ti": {"effective_coordination_number": 4.47, "oxygen_bond_angstrom": 1.9, "share_of_its_oxygens_on_Si": 0.32, "share_of_its_oxygens_on_Hf": 0.58}}, "Si_O_Si_bridges": 42, "oxygens_on_one_Si": 12, "O_O_bonds": 0}, "structure_from_the_learned_potentials": {"cell_angstrom": [10.5, 10.5, 28.0], "elements": "O O Si O O O O O O Si Si O Si Si Si O O O Si O O O Si O O O Si Si O O Si O O O Si O Si O O Si O O O O O Si O Si O Si Si O O Si Si Si O O O O O Si O O O O Si Si O O O O Hf O O Hf Hf O O Hf O O O Hf O O O O O O O O O Hf O O O Hf Hf O O Hf O Hf O O Hf O Hf O Hf O O O Hf O Hf Hf O O O O O Hf Hf O Hf Hf Hf Hf O O O O O O Hf O O O O Hf O O Ti Ti Mg Ti O O O Ti Mg O O O O O O Mg O Mg O O", "tags": "01111011100000101111101111100001011011100010001001100011011011101101010121122121111122211211222211222111122221212111122222112112111111221122222211111111111111111111", "positions_angstrom": [[4.499, 5.243, 7.849], [2.206, 2.687, 9.348], [5.739, 5.234, 13.646], [6.96, 1.668, 14.897], [5.316, 6.118, 14.928], [5.368, 9.921, 7.679], [7.376, 4.853, 13.849], [9.355, 0.406, 9.826], [9.968, 6.302, 10.423], [0.792, 3.009, 8.5], [7.914, 2.068, 6.225], [8.447, 5.785, 8.358], [2.76, 0.124, 5.485], [0.438, 2.083, 5.715], [8.695, 6.802, 9.63], [2.792, 8.955, 5.071], [0.664, 8.681, 13.322], [8.952, 8.341, 9.067], [9.558, 8.672, 13.126], [7.385, 6.997, 10.622], [0.839, 9.06, 9.879], [0.823, 3.657, 5.33], [5.899, 7.294, 11.19], [6.024, 0.704, 9.666], [9.262, 9.004, 11.576], [7.62, 2.484, 10.544], [3.248, 3.185, 10.517], [3.788, 9.513, 7.872], [1.086, 4.467, 7.781], [6.609, 2.054, 5.22], [2.963, 7.455, 5.902], [4.95, 6.966, 9.908], [4.731, 3.863, 5.595], [4.798, 2.593, 10.778], [3.859, 5.974, 9.231], [4.02, 1.155, 5.066], [2.002, 7.742, 13.18], [2.513, 8.016, 11.642], [5.575, 8.815, 11.818], [8.201, 5.135, 6.902], [9.337, 1.757, 5.472], [6.716, 5.608, 6.332], [9.533, 1.769, 12.109], [8.079, 3.522, 6.929], [2.84, 0.066, 7.104], [6.01, 0.874, 8.095], [5.605, 6.18, 12.338], [5.057, 2.26, 5.753], [9.622, 5.495, 6.131], [9.167, 1.871, 10.518], [6.198, 1.752, 10.861], [3.342, 8.028, 7.379], [1.396, 0.926, 5.025], [5.08, 5.308, 6.32], [2.277, 8.333, 10.068], [8.909, 5.541, 13.74], [7.493, 1.018, 7.416], [2.487, 2.998, 11.945], [3.194, 8.072, 14.198], [1.676, 6.366, 5.919], [3.525, 4.747, 10.23], [5.326, 10.166, 12.751], [10.089, 2.896, 9.603], [4.261, 6.503, 5.522], [3.359, 9.399, 9.448], [9.87, 4.622, 12.816], [0.707, 5.04, 6.268], [9.748, 9.336, 10.069], [0.707, 1.94, 7.297], [1.556, 6.177, 13.334], [5.08, 1.998, 7.365], [6.494, 0.832, 12.224], [9.106, 4.726, 21.436], [8.86, 10.226, 19.218], [8.534, 7.371, 18.698], [3.854, 2.139, 22.542], [7.354, 2.14, 22.544], [7.138, 0.591, 17.405], [5.603, 6.088, 22.917], [3.621, 5.629, 18.421], [2.23, 10.103, 19.37], [5.695, 9.579, 19.348], [0.305, 8.878, 18.009], [0.5, 0.482, 18.551], [0.35, 8.862, 21.16], [9.107, 3.284, 22.966], [3.854, 8.862, 21.157], [9.718, 2.157, 18.673], [8.254, 8.53, 16.416], [3.858, 6.14, 20.958], [3.709, 3.626, 17.656], [0.154, 6.116, 17.73], [7.348, 8.86, 21.159], [9.099, 9.974, 21.444], [7.352, 6.142, 20.958], [9.1, 0.84, 22.916], [1.785, 2.221, 18.742], [0.079, 7.323, 19.252], [5.602, 9.978, 21.446], [7.359, 3.612, 21.15], [2.103, 3.281, 22.96], [3.89, 9.151, 18.486], [7.56, 5.928, 16.786], [0.416, 3.839, 18.515], [5.561, 9.166, 16.77], [0.354, 6.142, 20.957], [5.607, 4.728, 21.435], [5.603, 0.843, 22.923], [0.351, 7.385, 22.547], [9.202, 4.753, 19.387], [3.853, 7.386, 22.546], [5.825, 2.291, 19.406], [9.098, 8.53, 22.971], [5.491, 5.043, 19.267], [4.408, 7.672, 15.732], [4.03, 0.682, 12.71], [7.379, 9.142, 18.123], [0.352, 2.138, 22.54], [2.102, 6.086, 22.913], [3.856, 3.61, 21.148], [2.102, 0.839, 22.913], [0.35, 0.891, 20.957], [4.098, 0.775, 17.671], [7.382, 5.278, 18.605], [7.349, 7.386, 22.548], [2.241, 7.417, 18.818], [5.586, 0.554, 15.932], [2.102, 9.973, 21.441], [2.352, 2.283, 16.412], [3.949, 2.17, 19.081], [5.552, 9.78, 14.31], [1.992, 4.805, 19.388], [1.017, 3.833, 16.63], [0.319, 7.452, 15.671], [3.86, 0.891, 20.959], [2.102, 8.529, 22.969], [7.675, 1.775, 18.887], [4.675, 7.264, 17.902], [7.35, 0.892, 20.96], [0.354, 3.611, 21.146], [5.599, 8.533, 22.975], [2.106, 4.725, 21.435], [9.103, 6.088, 22.915], [5.605, 3.286, 22.961], [3.624, 2.414, 13.474], [9.093, 6.982, 16.594], [0.28, 2.868, 13.288], [1.569, 7.796, 16.918], [1.985, 2.775, 14.392], [8.908, 7.166, 13.455], [2.45, 6.846, 9.353], [8.358, 1.19, 13.771], [0.606, 5.626, 11.7], [7.586, 3.456, 17.67], [8.866, 9.932, 13.922], [4.054, 1.733, 15.25], [1.082, 0.819, 16.709], [2.772, 6.292, 16.452], [2.932, 8.986, 16.668], [1.08, 5.471, 15.32], [9.376, 2.348, 14.637], [8.086, 3.606, 15.702], [9.457, 5.308, 15.268], [4.877, 3.838, 13.517]]}, "structure_after_r2SCAN": {"cell_angstrom": [10.5, 10.5, 28.0], "elements": "O O Si O O O O O O Si Si O Si Si Si O O O Si O O O Si O O O Si Si O O Si O O O Si O Si O O Si O O O O O Si O Si O Si Si O O Si Si Si O O O O O Si O O O O Si Si O O O O Hf O O Hf Hf O O Hf O O O Hf O O O O O O O O O Hf O O O Hf Hf O O Hf O Hf O O Hf O Hf O Hf O O O Hf O Hf Hf O O O O O Hf Hf O Hf Hf Hf Hf O O O O O O Hf O O O O Hf O O Ti Ti Mg Ti O O O Ti Mg O O O O O O Mg O Mg O O", "tags": "01111011100000101111101111100001011011100010001001100011011011101101010121122121111122211211222211222111122221212111122222112112111111221122222211111111111111111111", "positions_angstrom": [[4.499, 5.243, 7.849], [2.223, 2.677, 9.305], [5.95, 5.186, 13.493], [7.218, 1.689, 14.772], [5.582, 6.057, 14.8], [5.368, 9.921, 7.679], [7.59, 4.814, 13.616], [9.383, 0.422, 9.723], [10.061, 6.363, 10.356], [0.792, 3.009, 8.5], [7.914, 2.068, 6.225], [8.447, 5.785, 8.358], [2.76, 0.124, 5.485], [0.438, 2.083, 5.715], [8.773, 6.832, 9.572], [2.792, 8.955, 5.071], [0.818, 8.664, 13.199], [9.019, 8.359, 8.975], [9.714, 8.639, 13.014], [7.463, 7.038, 10.543], [0.899, 9.099, 9.799], [0.823, 3.657, 5.33], [5.977, 7.289, 11.094], [6.021, 0.714, 9.66], [9.353, 9.024, 11.491], [7.649, 2.5, 10.482], [3.266, 3.178, 10.463], [3.788, 9.513, 7.872], [1.086, 4.467, 7.781], [6.609, 2.054, 5.22], [2.963, 7.455, 5.902], [4.99, 6.95, 9.848], [4.731, 3.863, 5.595], [4.832, 2.63, 10.746], [3.869, 5.975, 9.216], [4.02, 1.155, 5.066], [2.146, 7.707, 13.078], [2.644, 8.044, 11.562], [5.667, 8.806, 11.7], [8.201, 5.135, 6.902], [9.337, 1.757, 5.472], [6.716, 5.608, 6.332], [9.616, 1.734, 12.006], [8.079, 3.522, 6.929], [2.84, 0.066, 7.104], [6.01, 0.874, 8.095], [5.714, 6.157, 12.223], [5.057, 2.26, 5.753], [9.622, 5.495, 6.131], [9.182, 1.867, 10.443], [6.234, 1.774, 10.831], [3.342, 8.028, 7.379], [1.396, 0.926, 5.025], [5.08, 5.308, 6.32], [2.316, 8.354, 10.02], [9.131, 5.476, 13.528], [7.493, 1.018, 7.416], [2.509, 2.943, 11.878], [3.368, 8.009, 14.069], [1.676, 6.366, 5.919], [3.479, 4.758, 10.219], [5.422, 10.146, 12.625], [10.097, 2.931, 9.587], [4.261, 6.503, 5.522], [3.41, 9.418, 9.442], [10.086, 4.561, 12.597], [0.707, 5.04, 6.268], [9.806, 9.357, 9.978], [0.707, 1.94, 7.297], [1.722, 6.138, 13.167], [5.08, 1.998, 7.365], [6.564, 0.836, 12.155], [9.431, 4.645, 21.211], [9.176, 10.149, 18.997], [8.833, 7.312, 18.48], [4.18, 2.058, 22.316], [7.68, 2.059, 22.318], [7.458, 0.523, 17.199], [5.929, 6.008, 22.691], [3.922, 5.566, 18.177], [2.54, 10.026, 19.155], [6.021, 9.518, 19.142], [0.612, 8.786, 17.802], [0.807, 0.385, 18.335], [0.676, 8.782, 20.935], [9.432, 3.203, 22.74], [4.179, 8.781, 20.932], [10.033, 2.079, 18.475], [8.57, 8.459, 16.195], [4.184, 6.059, 20.733], [4.029, 3.555, 17.452], [0.454, 6.048, 17.482], [7.674, 8.78, 20.933], [9.424, 9.894, 21.218], [7.678, 6.061, 20.733], [9.425, 0.759, 22.69], [2.103, 2.142, 18.519], [0.388, 7.216, 19.023], [5.927, 9.897, 21.221], [7.684, 3.531, 20.924], [2.429, 3.2, 22.734], [4.205, 9.074, 18.297], [7.845, 5.861, 16.586], [0.723, 3.749, 18.328], [5.882, 9.115, 16.587], [0.68, 6.062, 20.731], [5.932, 4.647, 21.209], [5.928, 0.762, 22.697], [0.676, 7.304, 22.321], [9.537, 4.724, 19.17], [4.178, 7.305, 22.321], [6.153, 2.243, 19.206], [9.424, 8.449, 22.745], [5.802, 4.982, 19.047], [4.699, 7.662, 15.525], [4.106, 0.624, 12.576], [7.688, 9.065, 17.898], [0.678, 2.058, 22.315], [2.427, 6.005, 22.687], [4.182, 3.529, 20.923], [2.428, 0.759, 22.688], [0.676, 0.81, 20.732], [4.422, 0.711, 17.482], [7.691, 5.218, 18.402], [7.674, 7.305, 22.322], [2.546, 7.333, 18.6], [5.855, 0.528, 15.779], [2.427, 9.892, 21.216], [2.636, 2.208, 16.249], [4.281, 2.114, 18.886], [5.693, 9.746, 14.175], [2.311, 4.732, 19.167], [1.298, 3.764, 16.451], [0.614, 7.366, 15.455], [4.185, 0.81, 20.734], [2.427, 8.448, 22.744], [7.999, 1.686, 18.683], [4.99, 7.206, 17.689], [7.675, 0.811, 20.734], [0.68, 3.53, 20.921], [5.925, 8.452, 22.75], [2.431, 4.644, 21.209], [9.428, 6.007, 22.689], [5.93, 3.205, 22.736], [3.818, 2.376, 13.335], [9.383, 6.902, 16.357], [0.559, 2.813, 13.063], [1.873, 7.733, 16.694], [2.229, 2.735, 14.274], [9.101, 7.117, 13.321], [2.464, 6.851, 9.332], [8.625, 1.159, 13.683], [0.819, 5.607, 11.487], [7.918, 3.392, 17.499], [9.039, 9.879, 13.849], [4.325, 1.697, 15.069], [1.378, 0.726, 16.504], [3.067, 6.226, 16.258], [3.245, 8.935, 16.495], [1.339, 5.388, 15.132], [9.7, 2.279, 14.511], [8.386, 3.52, 15.537], [9.705, 5.22, 15.049], [5.073, 3.805, 13.356]]}, "run_times": ["melt and quench of 2 cells with the learned potential PET-MAD, 64 runs (164 atoms): 3,174 to 5,339 s each on 4 vCPUs (AMD EPYC, Intel Xeon).", "r²SCAN relaxation, 128 runs (164 atoms): 105 to 850 s each on 16 vCPUs (AMD EPYC, Intel Xeon).", "HSE06 single point, 4 runs (164 atoms): 424 to 1,184 s each on 16 vCPUs (AMD EPYC, Intel Xeon)."]}